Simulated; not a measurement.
{"formula": "InAl3N4", "space_group": "Cm", "property": "point defect", "of": {"defect": "N vacancy", "site": ["N", "2a", 0.4232, 0, 0.734]}, "method": {"name": "DD-RSH-CAM supercell at one k-point, with the atoms held where r²SCAN left them after a search in PBEsol, and corrected for its size", "program": "VASP 6.6.1, with our DFT code for the band gap and the permittivities, and pydefect 0.10.1 for the correction", "known_error": "Seven anion vacancies' levels were 0.2 eV from measured ones on average."}, "notes": ["A shallow level's depth isn't the hybrid's own, since the model takes its mass and permittivity from the study in r²SCAN.", "The remaining notes are on the crystal's structure and ground state.", "The gap in r²SCAN is typically 20 to 30% too narrow, by our tests."], "caution": "Some of these results are doubtful; see the notes after them.", "structure": {"cell": {"a": 11.774, "b": 3.202, "c": 5.575, "beta": 117.84}, "sites": [["In", "2a", 0, 0, 0], ["Al", "2a", 0.2443, 0, 0.5813], ["Al", "2a", 0.4968, 0, 0.5036], ["Al", "2a", 0.7546, 0, 0.0932], ["N", "2a", 0.2037, 0, 0.2049], ["N", "2a", 0.4232, 0, 0.734], ["N", "2a", 0.6861, 0, 0.6944], ["N", "2a", 0.9375, 0, 0.2983]], "relaxed_in": "r²SCAN", "starting_structure": "an ordered model of a disordered alloy, made by putting other elements into a structure from the Materials Project or the Crystallography Open Database and relaxing it with the learned potential PET-OMat"}, "values": {"host_band_gap_eV": 4.09, "stable_charges": [3, 2, 1, 0], "further_charges_may_be_stable": true, "transition_levels": [{"charges": "+3/+2", "above_valence_band_eV": 0.06, "below_conduction_band_eV": 4.03}, {"charges": "+2/+1", "above_valence_band_eV": 0.41, "below_conduction_band_eV": 3.68}, {"charges": "+1/0", "above_valence_band_eV": 4.05, "below_conduction_band_eV": 0.04, "kind": "shallow donor"}]}, "ground_state": {"method": "r²SCAN", "program": "our DFT code", "energy_above_hull_meV_per_atom": 85, "magnetic_order": "none"}, "repeats": [{"of": "the study of a defect in DD-RSH-CAM", "report": ["Our DFT code repeated one DD-RSH-CAM run for each charge that counts, on the structure that was picked from VASP's runs, with its own PAW files. Counting from the valence-band top, it has (+3/+2) at 0.07 eV (0.06 eV); (+2/+1) at 0.42 eV (0.41 eV); (+1/0) shallow, about 0.043 eV from the conduction-band bottom by a hydrogen-like model (shallow, about 0.043 eV from the conduction-band bottom by a hydrogen-like model). VASP's values are in brackets. Any hydrogen-like estimate comes from our DFT code's own mass. The gap, the step from the supercell's k-point to the true valence-band top and the permittivity weren't repeated. Our DFT code's orbitals weren't examined, so VASP's runs decide which states count. A shallow level is a hydrogen-like estimate, and the search for a deeper state wasn't repeated.", "VASP finds no acceptor level, and the states that our DFT code repeated give none."], "run_times": {"this_calculation": ["Our DFT code, DD-RSH-CAM single point, 4 runs (1 k-point): from 92 s (71 atoms, charged cell) to 3.4 min (71 atoms, spin-polarised, charged cell) on 16 vCPUs (AMD EPYC), summing to 8.2 min.", "pydefect, finite-size charge corrections, 3 runs: 2 s each on 4 vCPUs (Intel Xeon), summing to 6 s.", "Our DFT code, r²SCAN single point with band energies (8 atoms, 225 k-points, bands at 26 k-points): 8 s on 4 vCPUs (AMD EPYC).", "Together these used 2.2 vCPU-hours."]}}], "notes_on_the_results": {"notes": ["Charges from +3 to +1 were calculated, in a supercell of 72 atoms whose images lie 9.6 Å apart. There, at one mean-value k-point, away from Γ, VASP relaxed eight defect structures with PBEsol, and then, with r²SCAN, the best at each charge that the defect held. A relaxation stops, often at its first step in the second functional, once it is predicted to gain under 4 meV more in the first or 8 meV in the second, and that gain is counted. One that runs out of steps may have up to 50 meV left. The size correction (after Kumagai and Oba) uses a static permittivity of 8.7 to 9.7 by axis. Of three sites it is on the one that is lowest at a charge of +3, by 0.81 and 1.19 eV in PBEsol. Its other charges were started only there, and on another site its levels may differ. Of the four sites that N has, only three were calculated.", "VASP then ran DD-RSH-CAM on three of the defect's structures and on the perfect cell, with the atoms held. Those are the states that were stable in r²SCAN or might become so, and the hybrid hasn't tested any other charge. The valence-band top is the perfect cell's highest level, moved by r²SCAN's step from its k-point to the true top, and the gap of 4.1 eV is DD-RSH-CAM's by our DFT code. DD-RSH-CAM's share of exact exchange falls from 100% at short range to 21% at long range, which is the inverse of the crystal's electronic permittivity, and is half way between at 0.3 Å.", "As the Fermi level rises through the gap, the defect's charge goes from +3 to +2, then +1, then 0. (+3/+2) lies 0.06 eV above the valence-band top and 4.03 eV below the conduction-band bottom. (+2/+1) lies 0.41 eV above the valence-band top and 3.68 eV below the conduction-band bottom. (+1/0) is shallow: no supercell had that charge, and a hydrogen-like model with a calculated band mass of 0.26 free-electron masses binds it by roughly 0.043 eV. No negative state was found to be stable in the gap.", "Counting from the valence-band top, the study from r²SCAN's energies, in HSE06's gap of 3.5 eV, has (+2/+1) at 0.13 eV; (+1/0) shallow, about 0.043 eV from the conduction-band bottom by a hydrogen-like model. That puts (+2/+1) 3.37 eV below HSE06's conduction-band bottom.", "At a charge of +3, its 2 nearest Al (at first 1.86 Å away) move by 0.4 to 0.6 Å outwards, and its 2 nearest In (at first 2.08 Å away) move about 0.1 Å outwards. At a charge of +2, with one unpaired electron and 58% of the atoms' spin on two In and three N, its 2 nearest Al (at first 1.86 Å away) move by 0.3 to 0.6 Å outwards, and its 2 nearest In (at first 2.08 Å away) move about 0.1 Å inwards. At a charge of +1, its 2 nearest Al (at first 1.86 Å away) move about 0.25 Å outwards, and its 2 nearest In (at first 2.08 Å away) move about 0.2 Å inwards.", "No run was made at a charge of 0, so a deeper state there isn't ruled out. No run was made at a negative charge, since the search stops where PBEsol shows no level of the defect's own for more electrons, so such a state isn't ruled out. That near the valence-band top, and at so high a charge, (+3/+2) may not lie in the gap at all, given the error of the correction for the cell's size. No search was made for a distortion that traps its electron on the host's atoms, and one so light is taken to stay free."]}, "run_times": {"this_property": ["Our DFT code, r²SCAN DFPT permittivity and Born charges with their ground state (8 atoms, 160 k-points, further k-points of its own for the field's response): 10 s on 16 vCPUs (AMD EPYC).", "Our DFT code, RPA@r²SCAN dielectric matrix at one q-point with its ground state (8 atoms, 6 k-points, 834 empty bands, 150 eV screening cutoff): 14 s on 4 vCPUs (AMD EPYC).", "Our DFT code, DD-RSH-CAM single point (8 atoms, 108 k-points): 23 s on 16 vCPUs (AMD EPYC).", "Our DFT code, DD-RSH-CAM's screened stand-in single point with band energies (8 atoms, 108 k-points, bands at 1 k-point): 37 s on 16 vCPUs (AMD EPYC).", "Our DFT code, r²SCAN single point (8 atoms, 96 k-points): 5 s on 4 vCPUs (AMD EPYC).", "Our DFT code, HSE06 single point with band energies (8 atoms, 108 k-points, bands at 1 k-point): 18 s on 16 vCPUs (AMD EPYC).", "Our DFT code, r²SCAN single point with band energies (8 atoms, 225 k-points, bands at 4 k-points): 6 s on 4 vCPUs (AMD EPYC).", "Our DFT code, r²SCAN DFPT Γ-point phonons, permittivity and Born charges with their ground state (8 atoms, 160 k-points, further k-points of its own for the field's response): 17 s on 16 vCPUs (AMD EPYC).", "pydefect, finite-size charge corrections, 14 runs: 2 to 3 s each on 4 vCPUs, summing to 29 s.", "Its runs, timed or not, include those on the perfect crystal, and the semilocal search for the defect's structures."]}}